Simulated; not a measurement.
{"formula": "La3P2Te", "space_group": "P-3m1", "property": "surface energy and work function", "of": {"face": "(1 0 -1 0)", "termination": "half a plane of LaTe, with LaP at 1.25 Å beneath it as cut"}, "method": {"name": "r²SCAN+rVV10 on a slab", "program": "dft", "known_error": "In our r²SCAN tests, work functions were 0.2 eV too low on average and up to 0.7 (37 faces of 16 crystals), and five elements' mean surface energies within 21% of measurement; compounds' are untested."}, "notes": ["The surface stress is rough: in our test on one face of a metal, it went from 0.8 to 1.9 N/m with the mesh and the thickness.", "The cut leaves half of one plane on each side, and a face that ends in a whole plane can have very different values.", "The cut breaks 10.6 La–P (2.95 to 3.05 Å) and 6.4 La–Te (3.29 Å) bonds per nm², for the two new faces together.", "The slab is bare and stoichiometric. A learned potential (PET-OMat) chose its cut and starting positions, from which r²SCAN+rVV10 relaxed it. A reconstruction may have been missed, and no other thickness was tried.", "The values leave out spin–orbit coupling."], "values": {"surface_energy_J_per_m2": 1.34, "work_function_eV": 2.96, "tensile_surface_stress_averaged_over_directions_N_per_m": 0.2, "outer_atoms_move_out_from_slab_middle_A": {"Te": 0.16, "La": -0.31}}, "structure": {"cell": {"a": 4.333, "c": 10.893}, "sites": [["La", "1a", 0, 0, 0], ["La", "2d", "1/3", "2/3", 0.3038], ["P", "2d", "1/3", "2/3", 0.8395], ["Te", "1b", 0, 0, 0.5]], "relaxed_in": "r²SCAN+rVV10", "starting_structure": "a calculated one from the Open Quantum Materials Database", "slab": {"atoms": 48, "thickness_A": 15.0, "surface_cell": {"a": 8.67, "b": 10.89, "gamma": 90.0}}}, "ground_state": {"method": "r²SCAN+rVV10", "program": "dft", "energy_above_hull_meV_per_atom": 0, "magnetic_order": "none"}, "notes_on_the_results": {"notes": ["Another cut of this face gives 1.33 J/m²."]}, "run_times": {"this_property": ["The learned potential PET-OMat, first guess at the structure, which DFT may not use (6 atoms): 9 s on 4 vCPUs (AMD EPYC).", "The learned potential PET-OMat, screening and relaxations of candidate slabs, 3 runs (at most 112 atoms): from 17 s (1 face) to 97 s (13 faces) on 16 vCPUs, summing to 2.5 min.", "r²SCAN+rVV10 relaxation in a fixed cell, 4 runs (cell with vacuum): from 13 s (12 atoms, 45 k-points, 4 steps) to 87 s (48 atoms, 20 k-points, 5 steps) on 16 vCPUs (AMD EPYC), summing to 3.1 min.", "r²SCAN+rVV10 single point, 8 runs: from 16 s (12 atoms, 104 k-points, cell with vacuum) to 77 s (48 atoms, 35 k-points, cell with vacuum) on 16 vCPUs, summing to 5.7 min.", "Together these used 3.0 vCPU-hours.", "These runs were for 4 cuts of its faces together."]}}